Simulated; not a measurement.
{"formula": "Ca3GeN", "space_group": "Pm-3m", "property": "surface energy and work function", "of": {"face": "(2 1 0)", "terminations": ["Ca2N, with CaGe at 1.07 Å beneath it as cut", "CaGe, with Ca2N at 1.07 Å beneath it as cut"]}, "method": {"name": "r²SCAN on a slab", "program": "dft", "known_error": "In our r²SCAN tests on four faces of Fe and Ni, work functions were 0.25 to 1.0 eV too low, and Fe's mean surface energy matched measurement; other magnets' are untested."}, "notes": ["Those differ slightly, which adds to the error of any difference between the runs, and can by itself fail a check.", "The slab was started in the crystal's magnetic order, and no other was tried at the face.", "The surface stress is rough: in our test on one face of a metal, it went from 0.8 to 1.9 N/m with the mesh and the thickness.", "The cut breaks 19.5 Ca–Ge (3.39 Å) and 5.8 Ca–N (2.40 Å) bonds per nm², for the two new faces together.", "The slab's two sides differ, so its energy and stress are their means, and any pair of numbers is in the order of the terminations.", "The slab is bare and stoichiometric. A learned potential (PET-OMat) chose its cut and starting positions, from which r²SCAN relaxed it, with its middle held. A reconstruction may have been missed, and no other thickness was tried."], "caution": "The crystal's structure or ground state is in some doubt; see the notes after the results.", "values": {"mean_surface_energy_J_per_m2": 0.99, "work_function_eV": [2.67, 3.08], "mean_tensile_surface_stress_averaged_over_directions_N_per_m": 0.6, "outer_atoms_move_out_from_slab_middle_A": [{"Ca": {"least": -0.17, "greatest": 0.17}, "N": -0.1}, {"Ca": -0.18, "Ge": -0.39}]}, "structure": {"cell": {"a": 4.792}, "sites": [["Ca", "3c", 0, 0.5, 0.5], ["Ge", "1a", 0, 0, 0], ["N", "1b", 0.5, 0.5, 0.5]], "relaxed_in": "r²SCAN", "starting_structure": "a measured one from the Crystallography Open Database", "slab": {"atoms": 25, "thickness_A": 10.7, "surface_cell": {"a": 4.79, "b": 10.72, "gamma": 90.0}}}, "ground_state": {"method": "r²SCAN", "program": "dft", "energy_above_hull_meV_per_atom": 0, "magnetic_order": "ferromagnetic", "kind_of_order_is_decided_in_this_method": false}, "notes_on_the_results": {"notes": ["Another cut of this face gives 1.0 J/m².", "The remaining notes are on the crystal's structure and ground state.", "The magnetic order is undecided, since the lowest states are too close to rank with confidence. DFT often gives a metal weak moments that the real one lacks, so this one's may not be real."]}, "run_times": {"this_property": ["The learned potential PET-OMat, first guess at the structure, which DFT may not use (5 atoms): 8 s on 4 vCPUs (Intel Xeon).", "The learned potential PET-OMat, screening and relaxations of candidate slabs, 4 runs (at most 96 atoms): from 35 s (1 face) to 3.0 min (7 faces) on 16 vCPUs (AMD EPYC), summing to 5.3 min.", "r²SCAN relaxation in a fixed cell, 5 runs (spin-polarised, cell with vacuum): from 35 s (15 atoms, 64 k-points, 5 steps) to 7.3 min (50 atoms, 16 k-points, 8 steps) on 16 vCPUs (AMD EPYC), summing to 15 min.", "r²SCAN single point, 5 runs (spin-polarised): from 28 s (15 atoms, 144 k-points, cell with vacuum) to 6.5 min (50 atoms, 36 k-points, cell with vacuum) on 16 vCPUs (AMD EPYC), summing to 15 min.", "r²SCAN single point, 6 runs (5 atoms, spin-polarised): from 38 s (2,016 k-points) to 2.1 min (2,232 k-points) on 4 vCPUs (AMD EPYC), summing to 8.7 min.", "r²SCAN single point (20 atoms, 96 k-points, spin-polarised, cell with vacuum): 4.5 min on 16 vCPUs (AMD EPYC).", "Together these used 11 vCPU-hours.", "These runs were for 4 cuts of its faces together."]}}